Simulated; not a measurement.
{"formula": "CaMg30MnO32", "space_group": "P4/mmm", "property": "relaxed structure and formation energy", "method": {"name": "r²SCAN+U (U = 1.7 eV on Mn)", "program": "dft", "known_error": "On oxides and halides with a U in our tests, it missed measured formation enthalpies by 0.03 eV per atom and volumes by 1% on average. Its competing phases and elements may have used any of our builds. Put on one zero, their energies agreed within 0.13 meV per atom in nine of ten, but about one magnetic run in fifty ended in another state."}, "notes": ["A learned potential took the relaxation's first steps, and DFT finished it. No distortion of lower symmetry was looked for, except any that an order of spins or orbitals brings, so the crystal may be unstable against one.", "The hull is built from a list of measured and predicted phases of these elements, in the same method. Most of those were relaxed by a learned potential and then loosely by DFT, which in a few left the potential's cell as it was.", "The energies of the metals with a U, and of O₂, F₂ and Cl₂, each have a shift that is fitted to measured formation enthalpies.", "A label such as Mg1 counts that element's sites, in the structure's order.", "The formation energy is relative to fcc Ca, hcp Mg, Mn's fitted energy and O₂'s fitted energy.", "Our list of phases has no other structure of this formula, so none was compared.", "The relaxed crystal is itself among the listed phases, one from the Materials Project.", "In our tests on oxides of divalent Mn or Ni, the gap in r²SCAN with a U was mostly too narrow, by up to 1.8 eV.", "r²SCAN+U can choose the wrong magnetic order, or give one to a crystal that really has none."], "caution": "Some of these results are doubtful; see the notes after them.", "values": {"formation_energy_eV_per_atom": -3.001, "energy_above_hull_meV_per_atom": 20, "band_gap_eV": 3.55, "density_g_per_cm3": 3.65, "volume_Å3_per_atom": 9.51, "magnetic_order": "ferromagnetic", "kind_of_order_is_decided_in_this_method": false, "net_moment_μB_per_formula_unit": 5.0, "dimensions_of_bonding": 3, "is_polar": false, "nearest_neighbours_Å": {"Mg–O": 2.01, "Mn–O": 2.16, "Ca–O": 2.22}, "neighbours": {"Ca": "6 O (4 at 2.22 and 2 at 2.23 Å) [CaO₆ octahedron]", "Mg1, Mg2, Mg3 and Mg4": "6 O at 2.01 to 2.14 Å [MgO₆ octahedron]", "Mg5, Mg6, Mg7 and Mg8": "6 O at 2.09 to 2.15 Å [MgO₆ octahedron, angles 86 to 95°]", "Mn": "6 O (4 at 2.16 and 2 at 2.18 Å) [MnO₆ octahedron]", "O1 and O4": "5 Mg at 2.01 to 2.15 Å and 1 Ca at 2.22 to 2.23 Å", "O2 and O6": "5 Mg at 2.06 to 2.13 Å and 1 Mn at 2.16 to 2.18 Å", "O3, O5, O7 and O8": "6 Mg at 2.09 to 2.14 Å"}, "shortest_distances_of_other_pairs_Å": {"Mg–Mg": 2.96, "Mg–Mn": 2.97, "Ca–Mg": 3.02}, "lowest_mixture_of_other_formulas": [{"formula": "MgO", "space_group": "Fm-3m", "share_of_atoms": 0.938, "formation_energy_eV_per_atom": -3.047, "structure_is_from": "the Materials Project"}, {"formula": "CaO", "space_group": "Fm-3m", "share_of_atoms": 0.031, "formation_energy_eV_per_atom": -3.293, "structure_is_from": "the Materials Project"}, {"formula": "MnO", "space_group": "Fm-3m", "share_of_atoms": 0.031, "formation_energy_eV_per_atom": -1.97, "structure_is_from": "the Materials Project"}], "energy_above_that_mixture_meV_per_atom": 20}, "structure": {"cell": {"a": 8.474, "c": 8.474}, "sites": [["Ca", "1a", 0, 0, 0], ["Mg", "1b", 0, 0, 0.5], ["Mg", "1d", 0.5, 0.5, 0.5], ["Mg", "2e", 0, 0.5, 0.5], ["Mg", "2f", 0, 0.5, 0], ["Mg", "4j", 0.2521, 0.2521, 0], ["Mg", "4k", 0.2503, 0.2503, 0.5], ["Mg", "8s", 0.253, 0, 0.2531], ["Mg", "8t", 0.2493, 0.5, 0.2514], ["Mn", "1c", 0.5, 0.5, 0], ["O", "2g", 0, 0, 0.2627], ["O", "2h", 0.5, 0.5, 0.2571], ["O", "4i", 0, 0.5, 0.2531], ["O", "4l", 0.262, 0, 0], ["O", "4m", 0.2519, 0, 0.5], ["O", "4n", 0.2454, 0.5, 0], ["O", "4o", 0.2497, 0.5, 0.5], ["O", "8r", 0.2501, 0.2501, 0.2498]], "relaxed_in": "r²SCAN+U (U = 1.7 eV on Mn)", "before_relaxation": {"source": "a calculated one from the Materials Project", "space_group": "P4/mmm", "cell": {"a": 8.572, "c": 8.571}, "sites": [["Ca", "1a", 0, 0, 0], ["Mg", "1b", 0, 0, 0.5], ["Mg", "1d", 0.5, 0.5, 0.5], ["Mg", "2e", 0, 0.5, 0.5], ["Mg", "2f", 0, 0.5, 0], ["Mg", "4j", 0.2518, 0.2518, 0], ["Mg", "4k", 0.2501, 0.2501, 0.5], ["Mg", "8s", 0.2528, 0, 0.2527], ["Mg", "8t", 0.2491, 0.5, 0.2509], ["Mn", "1c", 0.5, 0.5, 0], ["O", "2g", 0, 0, 0.2622], ["O", "2h", 0.5, 0.5, 0.2563], ["O", "4i", 0, 0.5, 0.2526], ["O", "4l", 0.2615, 0, 0], ["O", "4m", 0.2518, 0, 0.5], ["O", "4n", 0.2458, 0.5, 0], ["O", "4o", 0.2495, 0.5, 0.5], ["O", "8r", 0.25, 0.25, 0.2495]]}}, "notes_on_the_results": {"notes": ["Through its 6 O, Ca shares edges with 12 Mg, and corners with 6 Mg. Through its 6 O, each Mg shares edges with 0 to 1 Ca, 10 to 12 Mg and 0 to 1 Mn, and corners with 0 to 2 Ca, 2 to 6 Mg (Mg–O–Mg 175 to 180°) and 0 to 2 Mn. Through its 6 O, Mn shares edges with 12 Mg, and corners with 6 Mg.", "The magnetic order is undecided, since the lowest states are too close to rank with confidence. The spins lie 8.5 Å or more apart and hardly couple, so they would be paramagnetic at all but the lowest temperatures.", "The gap depends on the order: in r²SCAN+U and on the same k-points, another state, with opposed spins and no net moment, has a gap that is 0.06 eV wider.", "Occupations of the d shells' natural orbitals, out of 1 for each spin, with U = 1.7 eV on Mn: Mn, majority 1.00 × 5 and minority 0.11, 0.10, 0.04 × 3.", "Whether the band gap is direct is left open, since the calculated cell is nearly 32 copies of a smaller one, whose bands it folds together."]}, "run_times": {"relaxation_and_ground_state": ["The learned potential PET-OMat, first guess at the structure, which DFT may not use (64 atoms): 13 s on 4 vCPUs (AMD EPYC).", "r²SCAN+U single point, 11 runs (spin-polarised): from 11 s (64 atoms, 3×3×3 k-mesh, light settings) to 60 s (128 atoms, 4×4×4 k-mesh) on 16 vCPUs (AMD EPYC), summing to 5.1 min.", "r²SCAN+U relaxation (64 atoms, 3×3×3 k-mesh, spin-polarised, 5 steps): 24 s on 16 vCPUs (AMD EPYC).", "r²SCAN+U single point with band energies, 3 runs (64 atoms, 128 k-points, spin-polarised): from 53 s (bands at 12 k-points) to 97 s (bands at 52 k-points) on 16 vCPUs (AMD EPYC), summing to 3.7 min.", "Together these used 2.5 vCPU-hours."]}}